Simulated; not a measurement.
{"formula": "C7H7NO2", "space_group": "P2_1", "property": "refractive index and optical absorption", "method": {"name": "r²SCAN+rVV10 by independent particles, moved to HSE06's gap, without excitons, local fields, phonons or spin–orbit coupling", "program": "dft", "known_error": "In our tests on three crystals of molecules or rare-gas atoms the refractive index was 6 to 9% too high, partly because their relaxed cells are denser than the measured ones."}, "notes": ["Local fields, which are strong in a molecule or a molecular ion, would lower the index most along its bonds, and can halve the birefringence, though they hardly changed a carbonate's.", "The onsets rest on HSE06's gap, which is too narrow in such crystals, and leave out excitons, which lower a real edge and so take back much of that error, or reverse it. In our two tests, that gap lay 0.3 and 0.4 eV above the measured edge of absorption.", "Coordinates of k are in the reciprocal axes of the conventional cell.", "The remaining notes are on the crystal's structure and ground state.", "In a crystal of molecules, the gap in r²SCAN+rVV10 was typically 35 to 45% narrower than by G₀W₀ in our tests."], "structure": {"cell": {"a": 3.672, "b": 13.637, "c": 5.926, "beta": 92.68}, "sites": [["C", "2a", 0.0011, 0, 0.4578], ["C", "2a", 0.0875, 0.6778, 0.4679], ["C", "2a", 0.1286, 0.581, 0.3989], ["C", "2a", 0.2803, 0.5649, 0.1913], ["C", "2a", 0.3351, 0.7388, 0.1447], ["C", "2a", 0.3843, 0.6442, 0.0638], ["C", "2a", 0.4452, 0.8268, 0.0157], ["H", "2a", 0.0333, 0.1936, 0.3722], ["H", "2a", 0.0636, 0.8576, 0.45], ["H", "2a", 0.2086, 0.8714, 0.9648], ["H", "2a", 0.3158, 0.491, 0.1304], ["H", "2a", 0.4148, 0.3064, 0.1355], ["H", "2a", 0.3783, 0.3737, 0.8774], ["H", "2a", 0.5079, 0.632, 0.9039], ["O", "2a", 0.048, 0.4124, 0.4538], ["O", "2a", 0.1434, 0.0145, 0.2787], ["N", "2a", 0.1864, 0.7543, 0.3456]], "relaxed_in": "r²SCAN+rVV10", "starting_structure": "a measured one from the Crystallography Open Database"}, "values": {"refractive_index_at_long_wavelengths": 1.76, "electronic_permittivity": 3.08, "refractive_index_at_589_nm": 1.79, "refractive_index_at_589_nm_by_polarisation": {"at 29° from a": 1.5, "at 26° from c": 1.92, "along b": 1.92}, "birefringence_at_long_wavelengths": 0.382, "birefringence_at_589_nm": 0.42, "abbe_number": 26, "onset_of_direct_absorption_at_1_per_μm_eV": 4.99, "onset_above_band_gap_eV": 0.16, "onset_of_direct_absorption_at_10_per_μm_eV": 5.14, "direct_absorption_at_589_nm_per_μm": 0, "efficiency_of_an_ideal_solar_cell_0.5_μm_thick_by_direct_absorption_percent": 0.0}, "ground_state": {"method": "r²SCAN+rVV10", "program": "dft", "energy_above_hull_meV_per_atom": 169, "magnetic_order": "none"}, "notes_on_the_results": {"notes": ["Every transition is moved up by 1.06 eV, which makes the least direct gap 4.87 eV, as in HSE06. The band gap in HSE06 is 4.83 eV, and without phonons nothing is absorbed between the two.", "The transition across r²SCAN+rVV10's least direct gap, at a point near k = (0.06, 0, 0.44), is weak: its Kane energy 2|p|²/m is 0.01 eV, as a mean over polarisations. The first transition at that point whose mean Kane energy is 1 eV or more lies 0.35 eV higher.", "Some polarisation reaches 1 per μm at 4.96 eV, and at 5.06 eV all of them do, a spread of 0.10 eV. The first polarisation lies along b and the last at 15° from a, 90° apart.", "Up to 12 eV, the mean ε₂, smoothed by 0.1 eV, has peaks of 5.2 at 5.5 eV, 3.5 at 6.7 eV and 1.2 at 9.0 eV.", "The remaining notes are on the crystal's structure and ground state.", "Its volume ends 8% smaller than in the measured structure from which it began. The calculation leaves out thermal and zero-point expansion."]}, "run_times": {"this_property": ["HSE06 single point with band energies (34 atoms, 20 k-points, bands at 9 k-points): 18 s on 16 vCPUs (AMD EPYC).", "r²SCAN+rVV10 single point with independent-particle optics (34 atoms, 64 k-points, 129 bands, k·p interpolation between the k-points): 24 s on 16 vCPUs (AMD EPYC).", "r²SCAN+rVV10 single point with independent-particle optics (34 atoms, 64 k-points, 1 k-point for the optics, 50 empty bands): 17 s on 16 vCPUs (AMD EPYC).", "Together these used 16 vCPU-minutes."]}}